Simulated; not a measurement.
{"formula": "TlMnCl3", "space_group": "Pnma", "property": "relaxed structure and formation energy", "method": {"name": "r²SCAN+U+rVV10 (U = 1.7 eV on Mn)", "program": "our DFT code", "known_error": "On oxides and halides with a U in our tests, it missed measured formation enthalpies by 0.03 eV per atom and volumes by 2% on average. Its competing phases and elements may have used any of our builds. Put on one zero, their energies agreed within 0.13 meV per atom in nine of ten, but about one magnetic run in fifty ended in another state."}, "notes": ["A learned potential took the relaxation's first steps, and DFT finished it. No distortion of lower symmetry was looked for, except any that an order of spins or orbitals brings, so the crystal may be unstable against one.", "The values with spin–orbit coupling rest on a further run, with no atom moved and the spins started along c. All the others leave it out. In our tests on six compounds, our DFT code and VASP differed by 0.01 eV per atom on average in the coupling's effect on the formation energy.", "The hull is built from a list of measured and predicted phases of these elements, in the same method. Most of those were relaxed by a learned potential and then loosely by DFT, which in a few left the potential's cell as it was.", "The energies of the metals with a U, and of O₂, F₂ and Cl₂, each have a shift that is fitted to measured formation enthalpies.", "A label such as Cl1 counts that element's sites, in the structure's order.", "The formation energy is relative to hcp Tl, Mn's fitted energy and Cl₂'s fitted energy.", "In our tests on five chlorides and bromides, the gap in r²SCAN with a U was up to 1.5 eV too narrow.", "With spin–orbit coupling a gap in r²SCAN+U+rVV10 is usually too narrow, so it needn't be nearer the real one than the gap without.", "r²SCAN+U+rVV10 can choose the wrong magnetic order, or give one to a crystal that really has none."], "caution": "Some of these results are doubtful; see the notes after them.", "values": {"formation_energy_eV_per_atom": -1.481, "energy_above_hull_meV_per_atom": 0, "band_gap_eV": 3.18, "gap_is_direct": false, "least_direct_gap_eV": 3.48, "density_g_per_cm3": 4.93, "volume_Å3_per_atom": 24.62, "magnetic_order": "antiferromagnetic", "kind_of_order_is_decided_in_this_method": false, "net_moment_μB_per_formula_unit": 0.0, "formation_energy_with_spin_orbit_eV_per_atom": -1.444, "band_gap_with_spin_orbit_eV": 2.91, "dimensions_of_bonding": 3, "is_polar": false, "nearest_neighbours_Å": {"Mn–Cl": 2.44, "Tl–Cl": 3.19}, "neighbours": {"Tl": "9 Cl (8 at 3.19 to 3.38 and 1 at 3.80 Å) and 2 Tl at 3.81 Å", "Mn": "6 Cl at 2.44 to 2.61 Å [MnCl₆ octahedron, angles 84 to 97°]", "Cl1": "1 Mn at 2.44 Å and 4 Tl (2 at 3.19 and 2 at 3.20 Å)", "Cl2": "2 Mn at 2.54 Å (97° apart) and 3 Tl (2 at 3.31 and 1 at 3.34 Å)", "Cl3": "3 Mn (1 at 2.59 and 2 at 2.61 Å) and 2 Tl at 3.38 and 3.80 Å"}, "shortest_distances_of_other_pairs_Å": {"Mn–Mn": 3.81}, "lowest_mixture_of_other_formulas": [{"formula": "Tl4Mn3Cl10", "space_group": "I4/mmm", "share_of_atoms": 0.85, "formation_energy_eV_per_atom": -1.427, "structure_is_from": "Alexandria"}, {"formula": "MnCl2", "space_group": "R-3m", "share_of_atoms": 0.15, "formation_energy_eV_per_atom": -1.635, "structure_is_from": "the Materials Project"}], "energy_above_that_mixture_meV_per_atom": -23}, "measured": ["Measured on TlMnCl3 (phase not stated): density 4.856 g/cm³ (298 K, from lattice constants).", "Measured on TlMnCl3 (phase not stated): density 4.74 g/cm³ (297 K, immersion in n-dodecane)."], "structure": {"cell": {"a": 8.848, "b": 3.807, "c": 14.618}, "sites": [["Tl", "4c", 0.0643, 0.25, 0.1752], ["Mn", "4c", 0.3367, 0.25, 0.9439], ["Cl", "4c", 0.2196, 0.25, 0.7925], ["Cl", "4c", 0.3264, 0.25, 0.5022], ["Cl", "4c", 0.4758, 0.25, 0.1002]], "relaxed_in": "r²SCAN+U+rVV10 (U = 1.7 eV on Mn)", "before_relaxation": {"source": "a calculated one from the Materials Project", "space_group": "Pnma", "cell": {"a": 8.997, "b": 3.822, "c": 14.687}, "sites": [["Tl", "4c", 0.057, 0.25, 0.1764], ["Mn", "4c", 0.3369, 0.25, 0.946], ["Cl", "4c", 0.2251, 0.25, 0.7951], ["Cl", "4c", 0.3233, 0.25, 0.5037], ["Cl", "4c", 0.4788, 0.25, 0.0986]]}}, "notes_on_the_results": {"notes": ["Through its 9 Cl, Tl shares faces with 4 Tl and 1 Mn, edges with 2 Tl and 4 Mn, and corners with 4 Tl and 5 Mn. Through its 6 Cl, Mn shares a face with 1 Tl, edges with 4 Tl and 4 Mn, and corners with 5 Tl.", "Another structure of this formula, one from the Materials Project in space group Pnma too but with its atoms arranged differently, lies 10 meV per atom above the crystal.", "The magnetic order is undecided, since the lowest states are too close to rank with confidence.", "The gap depends on the order: in r²SCAN+U+rVV10 and on the same k-points, another state, with a net moment of 5.0 μB per formula unit, has a gap that is 0.15 eV narrower.", "Occupations of the d shells' natural orbitals, out of 1 for each spin, with U = 1.7 eV on Mn: Mn, majority 1.00 × 4, 0.99 and minority 0.10, 0.09, 0.03, 0.02 × 2.", "The band gap is indirect, from a point near k = (0.12, 0, 0) to a point near k = (0, 0.48, 0). The least direct gap lies at a point near k = (0, 0.47, 0). Here k is in the reciprocal axes of the conventional cell."]}, "run_times": {"relaxation_and_ground_state": ["Our DFT code, r²SCAN+U+rVV10 single point, 5 runs (20 atoms, spin-polarised): from 19 s to 38 s (both of those: 20 k-points, light settings) on 4 vCPUs, summing to 2.1 min.", "Our DFT code, r²SCAN+U+rVV10 single point, 8 runs (spin-polarised, light settings): from 7 s (20 atoms, 20 k-points) to 18 s (40 atoms, 10 k-points) on 16 vCPUs (AMD EPYC), summing to 1.7 min.", "Our DFT code, r²SCAN+U+rVV10 relaxation, 4 runs (20 atoms, spin-polarised): from 23 s (20 k-points, 7 steps) to 33 s (84 k-points, 2 steps) on 16 vCPUs (AMD EPYC), summing to 1.8 min.", "Our DFT code, r²SCAN+U+rVV10 single point with band energies, 4 runs (20 atoms, spin-polarised): from 16 s (16 k-points, bands at 15 k-points) to 47 s (84 k-points, bands at 120 k-points) on 16 vCPUs (AMD EPYC), summing to 2.0 min.", "Our DFT code, r²SCAN+U+rVV10+SOC single point with band energies, 2 runs (20 atoms, 16 k-points): 2.6 min (bands at 15 k-points) and 17 min (with a search for the band edges over many further k-points) on 16 vCPUs (AMD EPYC).", "Together these used 6.7 vCPU-hours."]}}